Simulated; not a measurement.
{"fragment": "cyclo[C(CH3)CHCCHCH]", "formula": "C6H6", "face": "D0₂₃-ZrAl₃(110)", "about": "Part of a network of reactions for the thermal atomic layer deposition of ZrAl3 on itself. The slab was cut from the crystal at rev-vdW-DF2's lattice (a = 4.007, c = 17.296 Å), and is 8.6 Å thick, with its lowest 57% of atoms held and Al outermost. In rev-vdW-DF2 it had the lowest surface energy of 26 endings of 5 low-index faces that aren't polar, each in its smallest cell, at chemical potentials midway between those of the film's equilibria with its two neighbouring solids. In rev-vdW-DF2's tests of this slab with Cl, CO and an adatom, a finer k-mesh than the energies' moved an energy of adsorption by up to 0.03 eV (1.9%), a wider cell (where the site was the same) by 0.01 eV (0.7%), and more held layers by 0.05 eV (3.6%), where the percentages are of those energies' mean size. The film is taken to be this form of the crystal, though it may grow in another, or be amorphous.", "method": "Plane-wave PAW DFT. rev-vdW-DF2 made the structures and vibrations, from starts that learned potentials proposed, and r²SCAN+rVV10, optB88-vdW and RPBE are single points on those structures. optB88-vdW is close kin to rev-vdW-DF2, so their agreement shows little, and RPBE has no dispersion, so it binds large fragments too weakly. A star marks what is adsorbed. Each fragment is alone in its cell on a clean face, where a film that grows is crowded and rough. Energies are electronic, with no zero-point energy unless they say so. The slab is Al66Zr18, with its lowest 48 atoms held, in a cell of 1.47 nm² by 27.5 Å, with a dipole correction. Its k-mesh is 2×2 shifted for structures and 3×3 shifted for energies, which are extrapolated from a Gaussian smearing of 0.2 eV. Each energy had a search for lower electronic states. rev-vdW-DF2's also tested for a magnet, and the other methods have spin only where it found one. Free molecules and solids were relaxed in rev-vdW-DF2 too, in cells and meshes of their own, and each method has one cutoff for them and the slab. Atoms count as bonded within 1.22 times the sum of their covalent radii plus 0.1 Å, and hollows of different stacking aren't told apart. Wavenumbers are with the slab held still, so by the reduced mass the stretch of a bond to one of its atoms is too low, by up to about half where that atom is much the lighter.", "search": "The learned potential PET-MAD relaxed 112 starts, which were made by docking it at random sites. It then tried 96 changes to the lowest. Another learned potential relaxed 144 more starts. DFT relaxed 5 of the proposed structures.", "known_errors": ["Against 9 binding energies of H, O and small molecules on Ru, Rh and Ir, derived from measurements, the mean absolute error was 0.33 eV (29% of the mean size) in rev-vdW-DF2, 0.49 (43%) in r²SCAN+rVV10, 0.33 (29%) in optB88-vdW and 0.29 (25%) in RPBE. In rev-vdW-DF2, all of them were too strong. RPBE's error is mostly that of NH₃ and two alkanes, which it binds too weakly or not at all. In rev-vdW-DF2, 7 differences between them of over 0.2 eV (0.61 on average) were 25% off, and 100% had the right sign. So rev-vdW-DF2 missed our pass mark (0.2 eV and 25%, with differences under 50% off and 85% right in sign). Trends between faces are barely tested. No measured case had a halogen, a precursor or a large ligand, or was on Mo or a compound.", "A random 75 early fragments were searched again, about three times as hard and from another seed. In rev-vdW-DF2 that found a state over 0.1 eV lower (3% of a mean formation energy) in 6 of them, by at most 0.8 eV. The larger ones among them had had about 50 to 65 starts on PET-MAD, where later ones have 112."], "formation_energy_eV": {"reaction": "6 CH4(g) → cyclo[C(CH3)CHCCHCH]* + 9 H2(g)", "rev-vdW-DF2": 5.88, "r²SCAN+rVV10": 6.73, "optB88-vdW": 5.78, "RPBE": 7.28, "range": "1.50 eV, 23% of their mean size (0.95 eV without RPBE)", "signs": "agree"}, "in_rev-vdW-DF2": {"bonded": "C to 1 Al; C to 2 Al", "bonds_to_the_slab_Å": {"C6–Al(s)": [2.19], "C8–Al(s)": [1.98, 2.14]}, "own_bonds_Å": {"C1–C5": 1.5, "C5–C6": 1.42, "C6–C8": 1.47, "C8–C9": 1.44, "C5–C11": 1.41, "C9–C11": 1.4}, "bader_charge_e": -1.48, "bader_charges_e": {"C1": 0.03, "C5": -0.04, "C6": -0.35, "C8": -1.04, "C9": -0.08, "C11": -0.07}, "work_function_eV": {"clean": 4.21, "with_it": 4.24}, "largest_move_of_a_slab_atom_Å": 0.21, "wavenumbers_cm-1": "28 42 76 96 145 199 269 305 344 594 605 629 729 777 853 861 938 963 1008 1017 1052 1133 1204 1260 1311 1360 1393 1430 1447 1471 2929 2978 3005 3087 3088 3110", "poses_and_their_eV_above_it_on_the_structures_mesh": [["C to 1 Al; C to 2 Al", 0.0], ["C to 1 Al (×2); C to 2 Al", 0.0], ["C to 1 Al (×2); C to 2 Al and 1 Zr", 0.53]], "structure_Å": "C1 0.00 0.00 3.85; H2 0.35 -0.89 3.32; H3 -1.07 -0.13 4.08; H4 0.53 0.03 4.82; C5 0.24 1.24 3.06; C6 1.25 1.40 2.07; H7 2.06 0.70 1.89; C8 1.19 2.77 1.53; C9 0.08 3.37 2.23; H10 -0.30 4.37 2.03; C11 -0.46 2.46 3.14; H12 -1.33 2.64 3.79; Al(s) 0.15 1.49 0.18; Al(s) 2.32 3.63 0.15"}, "run_times": ["a search for a fragment's poses with the learned potential PET-MAD (96 atoms): 621 s on 16 vCPUs (Intel Xeon).", "relaxations with a learned potential, and not DFT (96 atoms): 28 s on one shared H100.", "rev-vdW-DF2 relaxation of a slab, 6 runs (84 to 96 atoms): 34 to 925 s each on 16 vCPUs (AMD EPYC, Intel Xeon).", "rev-vdW-DF2 single point on a slab, with a search for lower electronic states, 4 runs (84 to 96 atoms): 20 to 642 s each on 16 vCPUs (AMD EPYC, Intel Xeon).", "r²SCAN+rVV10 single point on a slab, with a search for lower electronic states, 2 runs (84 to 96 atoms): 112 to 190 s each on 16 vCPUs (AMD EPYC).", "optB88-vdW single point on a slab, with a search for lower electronic states, 2 runs (84 to 96 atoms): 71 to 127 s each on 16 vCPUs (AMD EPYC, Intel Xeon).", "RPBE single point on a slab, with a search for lower electronic states, 2 runs (84 to 96 atoms): 30 to 173 s each on 16 vCPUs (AMD EPYC, Intel Xeon).", "rev-vdW-DF2 force constants of an adsorbate by finite differences in the DFT code, 2 runs (96 atoms): 831 to 1,605 s each on 16 vCPUs (Intel Xeon)."]}